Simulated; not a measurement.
{"step": "CH3CH(CH3)CH2CH(CH3)CH3* → CH3CH(CH3)CH2C(CH3)CH3* + H*", "face": "Ru(10-15)", "about": "Part of a network of reactions for the thermal atomic layer deposition of Ru on itself. The slab was cut from the crystal at rev-vdW-DF2's lattice (a = 2.711, c = 4.276 Å), and is 7.2 Å thick, with its lowest 50% of atoms held. It has narrow (0001) terraces, between steps of both close-packed sorts. In rev-vdW-DF2's tests of this slab with Cl, CO and an adatom, a finer k-mesh than the energies' moved an energy of adsorption by up to 0.01 eV (0.6%), a wider cell (where the site was the same) by 0.01 eV (0.6%), and more held layers by 0.13 eV (7.0%), where the percentages are of those energies' mean size.", "method": "Plane-wave PAW DFT in our DFT code. rev-vdW-DF2 made the structures and vibrations, from starts that learned potentials proposed, and r²SCAN+rVV10, optB88-vdW and RPBE are single points on those structures. optB88-vdW is close kin to rev-vdW-DF2, so their agreement shows little, and RPBE has no dispersion, so it binds large fragments too weakly. A star marks what is adsorbed. Each fragment is alone in its cell on a clean face, where a film that grows is crowded and rough. Energies are electronic, with no zero-point energy unless they say so. The slab is Ru80, with its lowest 40 atoms held, in a cell of 1.35 nm² by 25 Å, with a dipole correction. Its k-mesh is 2×2 shifted for structures and 3×3 for energies, which are extrapolated from a Gaussian smearing of 0.2 eV. Each energy had a search for lower electronic states. rev-vdW-DF2's also tested for a magnet, and the other methods have spin only where it found one. Wavenumbers are with the slab held still, so by the reduced mass the stretch of a bond to one of its atoms is too low, by up to about half where that atom is much the lighter. Reactants and products are each at their lowest found, and apart, from runs that aren't among those timed here. Free molecules and solids were relaxed in rev-vdW-DF2 too, in cells and meshes of their own, and each method has one cutoff for them and the slab. Atoms count as bonded within 1.22 times the sum of their covalent radii plus 0.1 Å, and hollows of different stacking aren't told apart.", "search": "The learned potential PET-MAD began 18 scans and 40 guesses with the bonds half made, and refined the lowest, which it also tried at 24 other places. Another learned potential climbed from 32 copies of the lowest tops. DFT tried 4 of the lowest paths, and a lower one may exist. Moves between sites and conformers are taken to be faster than the step. One calculator jumped between all these structures, which is the likely cause of any warning on its trajectory's energy.", "known_errors": ["Against 15 barriers of small molecules on Ru, Rh, Ir and NiAl, derived from measurements (three are those of functionals that match molecular beams, one of them RPBE), the mean absolute error was 0.41 eV (46% of the mean size) in rev-vdW-DF2, 0.50 (55%) in r²SCAN+rVV10, 0.35 (39%) in optB88-vdW and 0.16 (18%) in RPBE. On average rev-vdW-DF2 put the 7 from the gas 0.56 eV (77%) too low, the 5 splittings on the surface 0.29 eV (31%) too low and the 3 recombinations 0.28 eV (22%) too high. In rev-vdW-DF2, 29 differences between them of over 0.2 eV (0.87 on average) were 58% off, and 86% had the right sign. So rev-vdW-DF2 missed our pass mark (0.2 eV and 25%, with differences under 50% off and 85% right in sign). RPBE met it. Trends between faces are barely tested. No measured case had a halogen, a precursor or a large ligand, or was on Mo or a silicide.", "A random 162 steps were searched again on PET-MAD alone, about three times as hard and from another seed. In rev-vdW-DF2 its top was over 0.1 eV lower (about 14% of a typical barrier) in 24, and that much higher in 11. Only 10 of the lower ones were converged saddles that lead to the products, and those were at most 0.5 eV lower.", "As a test of the program alone, VASP made r²SCAN+rVV10 single points on the same structures for 1099 steps of smaller fragments without spin. Its barriers differed from our DFT code's by a mean 0.004 eV (0.6% of their mean size), and by at most 0.03."], "outcome": "The top is a saddle that was converged on DFT's forces, with a negative curvature along its mode. DFT relaxations from its two sides gave the structures before and after it. Those could stop at 0.05 eV/Å, so either may be a shelf and no true minimum.", "top_above_the_reactants_eV": {"rev-vdW-DF2": 0.58, "r²SCAN+rVV10": 0.67, "optB88-vdW": 0.65, "RPBE": 0.87, "range": "0.29 eV, 42% of their mean size (0.09 eV without RPBE)"}, "top_above_the_free_molecule_eV": {"rev-vdW-DF2": -0.5, "r²SCAN+rVV10": -0.8, "optB88-vdW": -0.47, "RPBE": 1.15, "range": "1.95 eV, 267% of their mean size (0.33 eV without RPBE)", "signs": "differ, but only by RPBE's"}, "reaction_energy_eV": {"rev-vdW-DF2": -0.17, "r²SCAN+rVV10": -0.24, "optB88-vdW": -0.07, "RPBE": 0.19, "range": "0.43 eV, 257% of their mean size (0.17 eV without RPBE)", "signs": "differ, but only by RPBE's"}, "rates": {"about": "By transition-state theory, at kT/h over the highest in free energy of the top and the two sides, with no tunnelling, diffusion or count of equivalent paths. Where two fragments meet, a constant is per site, and is to be multiplied by both coverages. The adsorbate's atoms vibrate harmonically on a rigid slab, with imaginary modes and those under 50 cm⁻¹ raised to that, which understates the entropy of what is loosely bound.", "°C": [200, 300, 400], "forward": {"rev-vdW-DF2_zero_point_change_to_the_top_eV": -0.17, "rev-vdW-DF2_prefactor_over_the_top_at_300_°C_per_s": "2.8e+12", "log10_rate_constant_per_s": {"rev-vdW-DF2": [8.0, 8.8, 9.4], "r²SCAN+rVV10": [7.1, 8.1, 8.8], "optB88-vdW": [7.3, 8.3, 9.0], "RPBE": [5.0, 6.4, 7.3], "range": [3.0, 2.4, 2.1], "range_without_RPBE": [0.9, 0.7, 0.6]}}, "backward": {"rev-vdW-DF2_zero_point_change_to_the_top_eV": 0.02, "rev-vdW-DF2_prefactor_over_the_top_at_300_°C_per_s": "1.9e+13", "log10_rate_constant_per_s": {"rev-vdW-DF2": [5.0, 6.5, 7.5], "r²SCAN+rVV10": [3.4, 5.2, 6.4], "optB88-vdW": [5.3, 6.8, 7.8], "RPBE": [5.8, 7.1, 8.1], "range": [2.4, 1.9, 1.7], "range_without_RPBE": [1.9, 1.6, 1.4]}}, "from_the_gas": {"about": "Of an ideal gas that is trapped at every collision, and then either leaves or takes this step, on 15 sites a nm².", "collisions_per_site_and_s_at_10_Pa": [8100.0, 7300.0, 6800.0], "log10_chance_per_collision": {"rev-vdW-DF2": [0.0, 0.0, -0.1], "r²SCAN+rVV10": [0.0, 0.0, 0.0], "optB88-vdW": [0.0, 0.0, -0.2], "RPBE": [-15.2, -13.3, -11.9], "range": [15.2, 13.3, 11.9], "range_without_RPBE": [0.0, 0.0, 0.2]}}}, "in_rev-vdW-DF2": {"apart": {"CH3CH(CH3)CH2CH(CH3)CH3*": "no bond to the slab", "CH3CH(CH3)CH2C(CH3)CH3*": "C to 1 Ru (×3); H to 1 Ru", "H*": "H to 2 Ru"}, "along_the_path": {"before": {"eV_against_the_top_on_the_structures_mesh": -0.34, "parting_C5–H6_Å": 1.14, "bonded": "H to 1 Ru"}, "top": {"eV_against_the_top_on_the_structures_mesh": 0.0, "parting_C5–H6_Å": 1.43, "bonded": "C to 1 Ru (×2); H to 1 Ru (×2)"}, "after": {"eV_against_the_top_on_the_structures_mesh": -0.41, "parting_C5–H6_Å": 2.24, "bonded": "C to 1 Ru (×2); H to 2 Ru; H to 1 Ru"}}, "at_the_top": {"bonds_to_the_slab_Å": {"C5–Ru(s)": [2.3], "H6–Ru(s)": [1.75], "C11–Ru(s)": [2.37], "H12–Ru(s)": [1.83]}, "own_bonds_Å": {"C1–C5": 1.52, "C5–C7": 1.53, "C5–C11": 1.53, "C11–H12": 1.2, "C11–C14": 1.54, "C14–C16": 1.53, "C14–C20": 1.53}, "bader_charge_e": -0.02, "bader_charges_e": {"C1": 0.02, "C5": -0.08, "C7": 0.02, "C11": -0.06, "C14": 0.07, "C16": 0.02, "C20": 0.01}, "work_function_eV": {"clean": 4.87, "with_it": 4.03}, "d_band_centre_of_the_bonded_atoms_when_clean_eV": -1.32, "largest_move_of_a_slab_atom_Å": 0.11, "wavenumbers_cm-1": "678i 41 52 63 91 109 161 190 206 219 249 264 278 311 320 367 413 437 461 506 728 754 766 838 895 912 922 940 973 987 1037 1073 1100 1140 1147 1158 1195 1240 1252 1301 1342 1347 1362 1369 1393 1409 1414 1418 1425 1430 1447 1456 1622 1654 1967 2674 2848 2888 2901 2902 2939 2941 2961 2962 2987 2990 3001 3008 3050", "structure_Å": "C1 0.00 0.00 2.25; H2 0.48 -0.95 1.96; H3 -0.21 -0.01 3.33; H4 -0.97 0.04 1.72; C5 0.83 1.23 1.90; H6 0.42 1.23 0.53; C7 0.12 2.51 2.33; H8 0.00 2.50 3.43; H9 0.70 3.41 2.06; H10 -0.87 2.60 1.86; C11 2.30 1.21 2.31; H12 3.05 1.67 1.49; H13 2.47 2.03 3.04; C14 3.00 -0.06 2.81; H15 2.73 -0.91 2.12; C16 2.57 -0.45 4.23; H17 1.50 -0.65 4.32; H18 2.84 0.36 4.93; H19 3.11 -1.36 4.55; C20 4.52 0.11 2.75; H21 4.87 0.33 1.72; H22 5.03 -0.81 3.07; H23 4.84 0.93 3.40; Ru(s) 2.07 1.41 -0.04"}}, "notes": ["In RPBE the reactant lies above the free molecule at this structure, so that method's rates here mean little.", "No barrier was sought between the gas and its adsorbed state."], "run_times": ["a search for a fragment's poses with the learned potential PET-MAD (103 atoms): 636 s on 16 vCPUs (AMD EPYC).", "a search for a step's saddles with the learned potential PET-MAD (103 atoms): 847 s on 16 vCPUs (Intel Xeon).", "rev-vdW-DF2 search for a saddle and its ends in our DFT code, with the learned potential PET-MAD choosing the steps, 2 runs (103 atoms): 1,621 to 1,769 s each on 16 vCPUs (AMD EPYC, Intel Xeon).", "rev-vdW-DF2 relaxation of a slab in our DFT code (80 atoms): 45 s on 16 vCPUs (AMD EPYC).", "rev-vdW-DF2 single point on a slab in our DFT code, with a search for lower electronic states, 3 runs (80 to 103 atoms): 31 to 453 s each on 16 vCPUs (AMD EPYC).", "r²SCAN+rVV10 single point on a slab in our DFT code, with a search for lower electronic states, 2 runs (80 to 103 atoms): 170 to 222 s each on 16 vCPUs (AMD EPYC).", "optB88-vdW single point on a slab in our DFT code, with a search for lower electronic states, 2 runs (80 to 103 atoms): 45 to 105 s each on 16 vCPUs (AMD EPYC).", "RPBE single point on a slab in our DFT code, with a search for lower electronic states, 2 runs (80 to 103 atoms): 39 to 96 s each on 16 vCPUs (AMD EPYC).", "searches for saddles and their ends with a learned potential, and not DFT (103 atoms): 24 s on one shared H100.", "rev-vdW-DF2 force constants of an adsorbate by finite differences in our DFT code, 4 runs (103 atoms): 1,015 to 1,764 s each on 16 vCPUs (AMD EPYC, Intel Xeon)."]}